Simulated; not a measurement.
{"formula": "BaCo4B4", "space_group": "P4_2/n", "property": "Bader charges", "method": {"name": "r²SCAN, with Bader's analysis of the density", "program": "our DFT code", "known_error": "In our tests on over 100 crystals, our DFT code's and VASP's mean charges of an element differed by 0.01 e in the median, and by about 0.3 e at most, in perchlorates, where our DFT code's match a calculation with all the electrons."}, "notes": ["A Bader charge is not an oxidation state: in a salt it's usually smaller, and in an alloy it also counts how the atoms share the space.", "Our own script averages the atoms' charges, and gives any maximum of the density on a bond between two like atoms of a non-metal or metalloid to those atoms.", "Electrons between the atoms, as in an electride, count as an atom's unless the density has a maximum there.", "The remaining notes are on the crystal's structure and ground state.", "r²SCAN puts the magnetic metals Cr, Fe and Co too low in energy beside many of their compounds, so one that has been made can seem unstable, most of all where that element is among its competing phases.", "r²SCAN can give a metal moments that are too large, or that the real one lacks, and can choose the wrong order."], "structure": {"origin_choice": 2, "cell": {"a": 7.3, "c": 3.735}, "sites": [["Ba", "2a", 0.25, 0.25, 0.25], ["Co", "8g", 0.1185, 0.6401, 0.1457], ["B", "8g", 0.0527, 0.9145, 0.1452]], "relaxed_in": "r²SCAN", "starting_structure": "a guess, made by putting other elements into a known structure and scaling its cell"}, "values": {"mean_charges_e": {"Ba": 1.19, "Co": 0.08, "B": -0.38}, "mean_basin_volumes_Å3": {"Ba": 20.3, "Co": 10.7, "B": 9.1}}, "ground_state": {"method": "r²SCAN", "program": "our DFT code", "energy_above_hull_meV_per_atom": 159, "magnetic_order": "ferromagnetic"}, "run_times": {"this_property": ["Our DFT code, r²SCAN single point with Bader charges (18 atoms, 512 k-points, spin-polarised): 62 s on 16 vCPUs (Intel Xeon)."]}}